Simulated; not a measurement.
{"formula": "Ca3Pt2Ag", "space_group": "P4/mmm", "property": "electric field gradients and quadrupole couplings", "method": {"name": "r²SCAN", "program": "dft", "known_error": "In our tests on 74 crystals, 83 quadrupole couplings of various elements lay typically 10% from the measured ones, and within 25% four times in five, though small ones can be far off."}, "notes": ["Spin–orbit coupling is left out, which can move the gradients at and beside Pt. In our tests it moved some heavy elements' by next to nothing, and Bi's in Bi₂Se₃ by over half."], "caution": "Some of these results are doubtful; see the notes after them.", "structure": {"cell": {"a": 3.527, "c": 10.705}, "sites": [["Ca", "1a", 0, 0, 0], ["Ca", "2g", 0, 0, 0.3139], ["Pt", "2h", 0.5, 0.5, 0.161], ["Ag", "1d", 0.5, 0.5, 0.5]], "relaxed_in": "r²SCAN", "starting_structure": "a calculated one from the Alexandria database"}, "values": {"sites": null}, "ground_state": {"method": "r²SCAN", "program": "dft", "energy_above_hull_meV_per_atom": 35, "magnetic_order": "none"}, "notes_on_the_results": {"notes": ["The gradients are for atoms at rest. Vzz is the tensor's principal value of largest size, in 10²¹ V/m², and η its asymmetry. A site's number counts its element's sites in the structure's order. None is given as a value, since a gradient at Pt didn't settle.", "The gradient at Pt didn't settle, since its Vzz of about −0.10 changes by 0.10 on a coarser mesh of k-points.", "Vzz at other sites: Ca1 +0.41, Ca2 +0.07, Ag +1.30.", "At another element's site that isn't called unsure, a coarser mesh of k-points may change the gradient by up to a quarter, or by 0.04 × 10²¹ V/m² where it is small."]}, "run_times": {"this_property": ["r²SCAN single point with electric field gradients (6 atoms, 2,890 k-points, 800 eV cutoff): 23 s on 16 vCPUs (AMD EPYC).", "r²SCAN single point with electric field gradients (6 atoms, 1,296 k-points, 800 eV cutoff): 40 s on 4 vCPUs (AMD EPYC).", "Together these used 8.8 vCPU-minutes."]}}